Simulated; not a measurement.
{"formula": "Pb", "space_group": "Fm-3m", "property": "relaxed structure and ground state", "method": {"name": "optB88-vdW", "program": "VASP 6.6.1", "in_general": "The crystal is relaxed with density functional theory in VASP, a plane-wave PAW code, using optB88-vdW, a nonlocal van der Waals functional, with spin. DFT starts from a learned potential's guess (PET-MAD or PET-OMat) where that lies near the starting structure, and from the starting structure too where the guess goes far. A few collinear magnetic orders are tried wherever a moment survives, and the relaxation keeps the starting symmetry unless such an order lowers it. All this is at 0 K, for perfectly ordered crystals, without zero-point energy, spin–orbit coupling or a Hubbard U. VASP gives the energies, forces and stresses, and our own optimiser moves the atoms and the cell, with the stress corrected for the finite cutoff."}, "values": {"volume_Å3_per_atom": 31.7, "density_g_per_cm3": 10.85, "formation_energy_eV_per_atom": 0.0, "band_gap_eV": 0.0, "magnetic_order": "none"}, "structure": {"cell": {"a": 5.024}, "sites": [["Pb", "4a", 0, 0, 0]], "relaxed_in": "optB88-vdW", "starting_structure": "a measured one from the Crystallography Open Database", "before_relaxation": {"space_group": "Fm-3m", "cell": {"a": 4.95}, "sites": [["Pb", "4a", 0, 0, 0]]}}, "measured": ["Measured at an unlisted temperature: a = 4.950 Å (Bouad et al., Journal of Solid State Chemistry 173, 189, 2003; COD 1531228). The relaxed volume is 4.5% larger."], "notes_on_the_results": {"notes": ["Relaxed Pb: space group Fm-3m, 1 atom in the primitive cell, 31.70 Å³ per atom, 10.85 g/cm³", "Neighbours: Pb has 12 Pb at 3.55 Å [cuboctahedron].", "Formation energy: 0.000 eV per atom, from fcc Pb (space group Fm-3m).", "Magnetism: no moments survive from a start with parallel spins.", "Band gap (optB88-vdW): none, so it is a metal. The density of states at the Fermi level, averaged over about 0.1 eV, is 0.51 per eV per atom."]}, "run_times": {"this_calculation": ["VASP, optB88-vdW single point (1 atom, 5×5×5 k-mesh, spin-polarised, light settings): 11 s on 16 vCPUs (AMD EPYC).", "The learned potential PET-OMat, finite-difference Hessian to precondition DFT's relaxation, 2 runs (1 atom): 10 to 11 s each on 4 vCPUs (AMD EPYC).", "VASP, optB88-vdW relaxation, 2 runs (1 atom): 29 s (11×11×11 k-mesh, 2 steps) and 38 s (15×15×15 k-mesh, 3 steps) on 16 vCPUs (AMD EPYC).", "VASP, optB88-vdW single point with band energies (1 atom, 11×11×11 k-mesh, bands at 132 k-points): 23 s on 16 vCPUs (AMD EPYC).", "Together these used 28 vCPU-minutes."]}}